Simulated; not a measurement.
{"formula": "Ti4N3", "space_group": "Cmmm", "property": "phonon-limited electrical resistivity", "method": {"name": "Harmonic phonons and their coupling to the electrons by linear response in r²SCAN, without spin–orbit coupling, and then the Boltzmann equation, whose result our own script scales to the converged plasma energy", "program": "dft", "known_error": "In our tests it gave 0.35 to 1.6 times the measured resistivities of 37 compounds, and typically 0.85 times."}, "notes": ["The mesh of phonons stands for a supercell 12 Å wide. The electrons' smearing of 0.4 eV, with which the phonons were calculated, can hide a weak charge-density wave. For the sums over the Fermi surface, the phonons and their coupling were interpolated onto a much denser mesh.", "The resistivity that is given without an axis is the inverse of the conductivity's mean over directions, the mean free path is a mean too, and the plasma energy a root mean square.", "The mean free path isn't scaled to the converged plasma energy, and its convergence with the mesh for the Fermi surface wasn't checked. With an eighth of the points on the mesh for the Fermi surface, the resistivity comes out within 1%, and the wire's differs by under 1%. The full mesh's density of states is within 3% of the converged one. The phonons' own mesh wasn't refined.", "In our tests on 20 superconductors, λ in r²SCAN was typically 1.5 times the value inferred from experiment."], "structure": {"cell": {"a": 5.959, "b": 8.399, "c": 2.999}, "sites": [["Ti", "4g", 0.2607, 0, 0], ["Ti", "4j", 0, 0.2551, 0.5], ["N", "2c", 0.5, 0, 0.5], ["N", "4e", 0.25, 0.25, 0]], "relaxed_in": "r²SCAN", "starting_structure": "a calculated one from the Alexandria database"}, "values": {"resistivity_300K_microohm_cm": 30, "resistivity_by_axis_300K_microohm_cm": {"a": 29, "b": 35, "c": 27}, "resistivity_rise_300K_percent_per_K": 0.46, "resistivity_77K_microohm_cm": 1.7, "resistivity_of_8nm_wire_along_best_of_three_axes_300K_microohm_cm": 38, "current_weighted_mean_free_path_300K_nm": 4.4, "drude_lifetime_300K_fs": 9.9, "electronic_thermal_conductivity_by_wiedemann_franz_300K_W_per_m_K": 25, "plasma_energy_eV": 4.1, "plasma_energy_by_axis_eV": {"a": 4.3, "b": 3.6, "c": 4.3}, "root_mean_square_fermi_speed_1e6_m_per_s": 0.36, "states_of_both_spins_at_fermi_level_per_eV_per_atom": 0.52, "electron_phonon_coupling_lambda": 0.45, "transport_electron_phonon_coupling": 0.53, "phonon_energy_below_which_half_of_the_transport_coupling_lies_meV": 33, "phonon_energy_below_which_half_of_the_resistivity_at_77K_lies_meV": 27}, "ground_state": {"method": "r²SCAN", "program": "dft", "energy_above_hull_meV_per_atom": 14, "magnetic_order": "none"}, "notes_on_the_results": {"notes": ["In μΩ cm, the resistivity is 1207 times the transport coupling, λ_tr, over the square of the plasma energy in eV, times 0.80 for how fully 300 K excites the phonons, and times 0.96 for the rest: the current favours the states that scatter least, and the bands change within kT of the Fermi level. The rise with temperature and the value at 77 K are by Ziman's formula, which at 77 K lay 10 to 80% above the full Boltzmann equation in our tests.", "The wire is a square one along c, the best of three directions at right angles, whose walls scatter every electron diffusely. Wires in other directions may differ: in our two tests on cubic metals, they gave up to 7% more in NiAl, and about twice as much in ReO₃."]}, "run_times": {"this_property": ["r²SCAN single point, 2 runs (7 atoms): 6 s (120 k-points) and 14 s (1,152 k-points) on 4 vCPUs (AMD EPYC).", "r²SCAN relaxation (7 atoms, 540 k-points, 4 steps): 6 s on 16 vCPUs (AMD EPYC).", "r²SCAN DFPT electron–phonon coupling with its ground state, Boltzmann resistivity and Eliashberg equations (7 atoms, 432 k-points, 16-point q-mesh, 5,488-point fine k- and q-mesh): 5.9 min on 60 vCPUs (AMD EPYC).", "Together these used 6.0 vCPU-hours."]}}